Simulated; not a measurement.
{"fragment": "CHCHCO", "formula": "C3H2O", "face": "Cu(111)", "about": "Part of a network of reactions for the thermal atomic layer deposition of Cu on itself. The slab was cut from the crystal at rev-vdW-DF2's lattice (a = 3.608 Å), and is 6.2 Å thick, with its lowest 50% of atoms held. In rev-vdW-DF2's tests of this slab with Cl, CO and an adatom, a finer k-mesh than the energies' moved an energy of adsorption by up to 0.02 eV (1.4%), a wider cell (where the site was the same) by 0.03 eV (2.2%), and more held layers by 0.04 eV (3.0%), where the percentages are of those energies' mean size.", "method": "Plane-wave PAW DFT. rev-vdW-DF2 made the structures and vibrations, from starts that learned potentials proposed, and r²SCAN+rVV10, optB88-vdW and RPBE are single points on those structures. optB88-vdW is close kin to rev-vdW-DF2, so their agreement shows little, and RPBE has no dispersion, so it binds large fragments too weakly. A star marks what is adsorbed. Each fragment is alone in its cell on a clean face, where a film that grows is crowded and rough. Energies are electronic, with no zero-point energy unless they say so. The slab is Cu64, with its lowest 32 atoms held, in a cell of 0.90 nm² by 22.5 Å, with a dipole correction. Its k-mesh is 2×2 shifted for structures and 4×4 shifted for energies, which are extrapolated from a Gaussian smearing of 0.2 eV. Each energy had a search for lower electronic states. rev-vdW-DF2's also tested for a magnet, and the other methods have spin only where it found one. Free molecules and solids were relaxed in rev-vdW-DF2 too, in cells and meshes of their own, and each method has one cutoff for them and the slab. Atoms count as bonded within 1.22 times the sum of their covalent radii plus 0.1 Å, and hollows of different stacking aren't told apart. Wavenumbers are with the slab held still, so by the reduced mass the stretch of a bond to one of its atoms is too low, by up to about half where that atom is much the lighter.", "search": "The learned potential PET-MAD relaxed 112 starts, which were made by docking it at random sites. It then tried 64 changes to the lowest. Another learned potential relaxed 144 more starts. DFT relaxed 4 of the proposed structures.", "known_errors": ["Against 9 binding energies of H, O and small molecules on Ru, Rh and Ir, derived from measurements, the mean absolute error was 0.33 eV (29% of the mean size) in rev-vdW-DF2, 0.49 (43%) in r²SCAN+rVV10, 0.33 (29%) in optB88-vdW and 0.29 (25%) in RPBE. In rev-vdW-DF2, all of them were too strong. RPBE's error is mostly that of NH₃ and two alkanes, which it binds too weakly or not at all. In rev-vdW-DF2, 7 differences between them of over 0.2 eV (0.61 on average) were 25% off, and 100% had the right sign. So rev-vdW-DF2 missed our pass mark (0.2 eV and 25%, with differences under 50% off and 85% right in sign). Trends between faces are barely tested. No measured case had a halogen, a precursor or a large ligand, or was on Mo or a compound.", "A random 75 early fragments were searched again, about three times as hard and from another seed. In rev-vdW-DF2 that found a state over 0.1 eV lower (3% of a mean formation energy) in 6 of them, by at most 0.8 eV. The larger ones among them had had about 50 to 65 starts on PET-MAD, where later ones have 112."], "first_starts_that_became_something_else_on_PET-MAD": {"cyclo[CCHCHO]*": 2}, "formation_energy_eV": {"reaction": "3 CH4(g) + H2O(g) → CHCHCO* + 6 H2(g)", "rev-vdW-DF2": 5.22, "r²SCAN+rVV10": 5.53, "optB88-vdW": 5.15, "RPBE": 6.32, "range": "1.17 eV, 21% of their mean size (0.38 eV without RPBE)", "signs": "agree"}, "in_rev-vdW-DF2": {"bonded": "C to 3 Cu; C to 1 Cu", "bonds_to_the_slab_Å": {"C1–Cu(s)": [2.04, 2.13, 2.18], "C5–Cu(s)": [2.0]}, "own_bonds_Å": {"C1–H2": 1.11, "C1–C3": 1.38, "C3–H4": 1.1, "C3–C5": 1.47, "C5–O6": 1.21}, "bader_charge_e": -0.59, "bader_charges_e": {"C1": -0.38, "H2": 0.04, "C3": -0.03, "H4": 0.06, "C5": 0.77, "O6": -1.05}, "work_function_eV": {"clean": 5.02, "with_it": 4.94}, "d_band_centre_of_the_bonded_atoms_when_clean_eV": -2.44, "largest_move_of_a_slab_atom_Å": 0.11, "wavenumbers_cm-1": "36 99 115 196 220 311 400 454 572 731 899 922 1137 1243 1389 1635 2892 2996", "poses_and_their_eV_above_it_on_the_structures_mesh": [["C to 3 Cu; C to 1 Cu", 0.0], ["C to 3 Cu; C to 1 Cu", 0.06]], "structure_Å": "C1 0.00 0.00 1.57; H2 0.82 0.49 2.12; C3 -1.06 -0.26 2.41; H4 -1.06 0.04 3.46; C5 -2.27 -0.99 1.99; O6 -3.13 -1.37 2.75; Cu(s) 0.09 -1.38 0.07; Cu(s) -1.25 0.90 0.08; Cu(s) 1.30 0.83 0.03; Cu(s) -2.52 -1.38 0.05"}, "run_times": ["a search for a fragment's poses with the learned potential PET-MAD (70 atoms): 464 s on 16 vCPUs (AMD EPYC).", "relaxations with a learned potential, and not DFT (70 atoms): 25 s on one shared H100.", "rev-vdW-DF2 relaxation of a slab, 5 runs (64 to 70 atoms): 33 to 304 s each on 16 vCPUs (AMD EPYC, Intel Xeon).", "rev-vdW-DF2 single point on a slab, with a search for lower electronic states, 3 runs (64 to 70 atoms): 61 to 339 s each on 16 vCPUs (AMD EPYC, Intel Xeon).", "r²SCAN+rVV10 single point on a slab, with a search for lower electronic states, 2 runs (64 to 70 atoms): 156 to 262 s each on 16 vCPUs (AMD EPYC).", "optB88-vdW single point on a slab, with a search for lower electronic states, 2 runs (64 to 70 atoms): 51 to 150 s each on 16 vCPUs (AMD EPYC, Intel Xeon).", "RPBE single point on a slab, with a search for lower electronic states, 2 runs (64 to 70 atoms): 42 to 54 s each on 16 vCPUs (AMD EPYC).", "rev-vdW-DF2 force constants of an adsorbate by finite differences in the DFT code (70 atoms): 1,540 s on 16 vCPUs (Intel Xeon)."]}